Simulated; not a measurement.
{"formula": "Ru2As3P", "space_group": "Pm", "property": "Seebeck coefficient against doping and temperature", "of": {"carriers": "holes"}, "method": {"name": "Boltzmann equation at a constant relaxation time, on r²SCAN's bands with spin–orbit coupling", "program": "The DFT code and BoltzTraP2 26.3.1", "known_error": "In our tests on 18 doped crystals with gaps under 1 eV in r²SCAN, it missed 76 measured coefficients by 24 μV/K in the median, and nine in ten by under 100."}, "notes": ["BoltzTraP2 interpolated the bands from 629 k-points that symmetry leaves distinct, and misses further points near the edges by about 1 meV.", "The undoped values hang on the gap, and the coefficient above all on the assumption that electrons and holes have the same relaxation time. At 300 K they hold only for a perfect crystal, since a real one's defects can outnumber so few carriers.", "Each mass is that of one parabolic band with as many holes and the same conductivity or Seebeck coefficient. Those are of the holes alone, and count the undoped crystal's own among them.", "The values without an axis are for grains of all orientations side by side. In so low a symmetry the axes are the conductivity's principal ones, which are found anew at each doping and temperature.", "While one sign of carrier conducts, the coefficient depends on how the relaxation time changes with energy, and not on its length. The second set of values has scattering in proportion to the density of states, which in doped crystals missed measurements by more, nearly always falling short, and sometimes had the wrong sign.", "Doping only moves the Fermi level in the static crystal's bands, which is crude at 10²¹ per cm³. Phonon drag and polarons are left out, and whether the crystal can be so doped or so heated isn't calculated."], "caution": "Some of these results are doubtful; see the notes after them.", "values": {"net_doping_per_cm3": [1e+18, 1e+19, 1e+20, 1e+21], "seebeck_coefficient_microvolt_per_K": {"300 K": [435, 251, 132, 70], "600 K": [350, 417, 252, 135], "900 K": [53, 214, 331, 185]}, "seebeck_coefficient_with_scattering_by_density_of_states_microvolt_per_K": {"300 K": [339, 152, 12, 2], "600 K": [335, 270, 98, 11], "900 K": [59, 157, 171, 41]}, "seebeck_coefficient_by_axis_microvolt_per_K": {"best conducting": {"300 K": [434, 249, 131, 63], "600 K": [410, 412, 243, 126], "900 K": [75, 272, 326, 181]}, "second": {"300 K": [433, 248, 126, 69], "600 K": [301, 409, 246, 133], "900 K": [-27, 146, 322, 180]}, "third": {"300 K": [443, 260, 147, 85], "600 K": [298, 441, 280, 153], "900 K": [127, 204, 352, 196]}}, "conductivity_over_relaxation_time_1e18_per_ohm_m_s": {"300 K": [0.082, 0.79, 6.0, 37], "600 K": [0.095, 0.52, 4.6, 33], "900 K": [0.71, 0.8, 3.5, 28]}, "conductivity_over_relaxation_time_by_axis_1e18_per_ohm_m_s": {"best conducting": {"300 K": [0.12, 1.2, 9.0, 52], "600 K": [0.13, 0.76, 6.7, 45], "900 K": [0.86, 1.0, 4.9, 38]}, "second": {"300 K": [0.079, 0.76, 5.6, 32], "600 K": [0.092, 0.48, 4.2, 29], "900 K": [0.73, 0.78, 3.1, 24]}, "third": {"300 K": [0.043, 0.42, 3.4, 26], "600 K": [0.064, 0.32, 2.9, 24], "900 K": [0.55, 0.62, 2.5, 21]}}, "undoped_seebeck_coefficient_microvolt_per_K": {"300 K": 329, "600 K": 115, "900 K": 33}, "undoped_seebeck_coefficient_with_scattering_by_density_of_states_microvolt_per_K": {"300 K": 651, "600 K": 228, "900 K": 45}, "undoped_seebeck_coefficient_by_axis_microvolt_per_K": {"best conducting": {"300 K": 412, "600 K": 154, "900 K": 47}, "second": {"300 K": 275, "600 K": 43, "900 K": -48}, "third": {"300 K": 234, "600 K": 144, "900 K": 120}}, "undoped_conductivity_over_relaxation_time_1e18_per_ohm_m_s": {"300 K": 0.00025, "600 K": 0.075, "900 K": 0.71}, "undoped_conductivity_over_relaxation_time_by_axis_1e18_per_ohm_m_s": {"best conducting": {"300 K": 0.00035, "600 K": 0.098, "900 K": 0.85}, "second": {"300 K": 0.00025, "600 K": 0.076, "900 K": 0.74}, "third": {"300 K": 0.00016, "600 K": 0.052, "900 K": 0.54}}, "undoped_carriers_of_each_sign_per_cm3": {"300 K": 2100000000000000.0, "600 K": 8.6e+17, "900 K": 1e+19}, "fermi_level_below_the_valence_band_top_eV": {"300 K": [-0.06, 0.01, 0.1, 0.24], "600 K": [-0.19, -0.09, 0.04, 0.2], "900 K": [-0.23, -0.19, -0.05, 0.16]}, "conductivity_mass_in_electron_masses": {"300 K": [0.34, 0.36, 0.47, 0.76], "600 K": [0.54, 0.55, 0.61, 0.86], "900 K": [0.79, 0.79, 0.82, 1.0]}, "seebeck_mass_in_electron_masses": {"300 K": [0.64, 0.68, 1.1, 2.4], "600 K": [1.3, 1.3, 1.6, 2.6], "900 K": [2.1, 2.1, 2.2, 2.8]}, "highest_power_factor_over_relaxation_time_1e10_W_per_m_K2_s": {"300 K": 18, "600 K": 60, "900 K": 95}, "doping_at_that_power_factor_per_cm3": {"300 K": 1e+21, "600 K": 1e+21, "900 K": 1e+21}, "seebeck_coefficient_at_that_power_factor_microvolt_per_K": {"300 K": 70, "600 K": 135, "900 K": 185}, "with_a_coefficient_of_at_least_100_microvolt_per_K": {"highest_power_factor_over_relaxation_time_1e10_W_per_m_K2_s": {"300 K": 14}, "doping_at_that_power_factor_per_cm3": {"300 K": 3e+20}, "seebeck_coefficient_at_that_power_factor_microvolt_per_K": {"300 K": 101}}, "gap_of_these_bands_eV": 0.47}, "structure": {"cell": {"a": 5.358, "b": 2.974, "c": 6.131, "beta": 90.84}, "sites": [["Ru", "1a", 0, 0, 0], ["Ru", "1b", 0.482, 0.5, 0.4851], ["As", "1a", 0.1577, 0, 0.6285], ["As", "1a", 0.8163, 0, 0.3608], ["As", "1b", 0.6494, 0.5, 0.8681], ["P", "1b", 0.3142, 0.5, 0.1279]], "relaxed_in": "r²SCAN", "starting_structure": "a calculated one from the Open Quantum Materials Database"}, "ground_state": {"method": "r²SCAN", "program": "dft", "energy_above_hull_meV_per_atom": 12, "magnetic_order": "none"}, "notes_on_the_results": {"notes": ["The undoped crystal's own electrons and holes change the coefficient by 10 μV/K or more up to 10¹⁸ per cm³ at 600 K and up to 10²⁰ at 900 K, and the second set's often at heavier doping and lower temperature too. Those values hang on the gap, and on giving electrons and holes the same relaxation time. r²SCAN usually makes a gap too narrow. HSE06 gives these bands a gap of 0.84 eV.", "The bands have a gap of 0.47 eV, against a gap of 0.47 eV without spin–orbit coupling.", "Within 0.3 eV of their top, the valence bands have maxima at a point near k = (0.5, 0.15, −0.5) (2 valleys), at a point near k = (0, 0.18, 0.5) (2 valleys, in one spin–orbit branch, 0.08 eV lower), at the zone-boundary point k = (0, 0.5, 0.5) (one valley, 0.10 eV lower), at a point near k = (0, 0.19, 0.5) (2 valleys, in one spin–orbit branch, 0.13 eV lower) and further off at other points. Here k is in the reciprocal axes of the conventional cell. Valleys with a barrier of under 15 meV between them count as one. Where the coupling parts the spins, a valley that is named for a point may lie beside it.", "The highest power factor is sought among the dopings of 10¹⁷ to 10²¹ per cm³ that give the coefficient the carriers' own sign, and leave the Fermi level within 0.5 eV of the gap. At 300, 600 and 900 K it is still rising at one of those limits. At 300 K its coefficient is under 100 μV/K in size, so the carriers' own conduction of heat would leave a poor thermoelectric.", "The remaining notes are on the crystal's structure and ground state.", "In r²SCAN, a gap as narrow as this crystal's is often half the real one, or less."]}, "run_times": {"this_property": ["r²SCAN+SOC single point with band energies, 3 runs (6 atoms, 192 k-points): from 13 s (bands at 105 k-points) to 24 s (bands at 259 k-points) on 16 vCPUs (AMD EPYC), summing to 61 s.", "BoltzTraP2, band interpolation and Boltzmann transport (6 atoms, 16 bands, 629 irreducible k-points): 13 s on 4 vCPUs (AMD EPYC).", "BoltzTraP2, band interpolation and search for valleys (6 atoms, 16 bands, 629 irreducible k-points): 8 s on 4 vCPUs (AMD EPYC).", "Together these used 18 vCPU-minutes."]}}